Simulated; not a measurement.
{"formula": "TlIn2GaCl4", "space_group": "P2/m", "property": "refractive index and optical absorption", "method": {"name": "r²SCAN+rVV10 by independent particles, moved to HSE06's gap, without excitons, local fields, phonons or spin–orbit coupling", "program": "dft", "known_error": "In our tests on 54 crystals with direct gaps over 1.2 eV, it missed the refractive index measured below the gap by 3% on average, while Abbe numbers were about a quarter too high, and absorption near the edge was often only half the measured."}, "notes": ["If p, d or f levels of Tl form a band edge, spin–orbit coupling mixes them, which can brighten a weak or forbidden transition, though not one that parity forbids, and can shrink the spread between polarisations.", "The onsets share the error of HSE06's gap. In our tests on 31 oxides and halides of Zn, Cd, Ga, In, Ge, Sn or Sb, HSE06's gap was nearly always narrower than the measured one, by 0.55 eV on average.", "In our tests on five halides of Tl or Pb, HSE06's gap with the coupling was 0.4 to 1.0 eV narrower than the measured one.", "Coordinates of k are in the reciprocal axes of the conventional cell.", "The remaining notes are on the crystal's structure and ground state.", "Without spin–orbit coupling, the gap in r²SCAN+rVV10 of a halide of Tl or Pb is typically about 10% too narrow."], "caution": "Some of these results are doubtful; see the notes after them.", "structure": {"cell": {"a": 7.613, "b": 4.399, "c": 7.725, "beta": 109.21}, "sites": [["Tl", "1a", 0, 0, 0], ["In", "1f", 0, 0.5, 0.5], ["In", "1g", 0.5, 0, 0.5], ["Ga", "1e", 0.5, 0.5, 0], ["Cl", "2m", 0.2624, 0, 0.7607], ["Cl", "2n", 0.2582, 0.5, 0.2456]], "relaxed_in": "r²SCAN+rVV10", "starting_structure": "a calculated one from the Alexandria database"}, "values": {"refractive_index_at_long_wavelengths": 2.26, "electronic_permittivity": 5.11, "refractive_index_at_589_nm": 2.53, "refractive_index_at_589_nm_by_polarisation": {"perpendicular to the ab plane": 2.51, "along a": 2.54, "along b": 2.55}, "birefringence_at_long_wavelengths": 0.002, "birefringence_at_589_nm": 0.046, "abbe_number": null, "onset_of_direct_absorption_at_1_per_μm_eV": 2.15, "onset_above_band_gap_eV": 0.15, "onset_of_direct_absorption_at_10_per_μm_eV": 3.1, "direct_absorption_at_589_nm_per_μm": 0.53, "efficiency_of_an_ideal_solar_cell_0.5_μm_thick_by_direct_absorption_percent": 18.6}, "ground_state": {"method": "r²SCAN+rVV10", "program": "dft", "energy_above_hull_meV_per_atom": 150, "magnetic_order": "none"}, "notes_on_the_results": {"notes": ["Every transition is moved up by 0.49 eV, which makes the least direct gap 2.00 eV, as in HSE06. That is also its band gap.", "The transition across r²SCAN+rVV10's least direct gap, at the zone-boundary point k = (0.5, 0.5, −0.5), is weak: its Kane energy 2|p|²/m is 0.45 eV, as a mean over polarisations. The first transition at that point whose mean Kane energy is 1 eV or more lies 0.11 eV higher.", "Some polarisation reaches 1 per μm at 2.09 eV, and at 2.19 eV all of them do, a spread of 0.10 eV. The first polarisation lies at 18° from a and the last at 30° from c, 83° apart.", "Up to 9 eV, the mean ε₂, smoothed by 0.1 eV, has peaks of 9.8 at 5.7 eV and 4.1 at 8.0 eV.", "Light of 589 nm lies above the direct gap, so the index there is the real part of a complex one, which we haven't tested and which can change fast with the wavelength. The mean index rises by 0.1475 from 656 to 486 nm, for an Abbe number of 10.4, which doesn't count, since the crystal absorbs at or near those wavelengths.", "Sunlight (AM1.5G) offers 14.5 mA/cm² above the band gap of 2.00 eV, of which a film 500 nm thick on a mirror, with no reflection at its front, absorbs 11.9. With only the radiative loss of a perfect absorber with that gap, a film's efficiency would be 18.6%.", "Spin–orbit coupling, which is left out, narrows the least direct gap by 0.07 eV, and may move the onsets by as much."]}, "run_times": {"this_property": ["HSE06 single point with band energies (8 atoms, 48 k-points, bands at 2 k-points): 15 s on 16 vCPUs (Intel Xeon).", "r²SCAN+rVV10 single point with independent-particle optics (8 atoms, 80 k-points, 84 bands, k·p interpolation between the k-points): 64 s on 4 vCPUs (Intel Xeon).", "r²SCAN+rVV10 single point with independent-particle optics (8 atoms, 80 k-points, 1 k-point for the optics, 16 empty bands): 33 s on 4 vCPUs (Intel Xeon).", "Together these used 10 vCPU-minutes."]}}